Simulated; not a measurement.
{"material": "amorphous Y₀.₇Ga₀.₃O₁.₅ on GaN", "family": "amorphous insulators on GaN and silicon carbide", "design": {"channel": "GaN", "host": "Y", "guest": "Ga", "share": 0.3, "nitrogen": 0}, "what": "one periodic stack of amorphous Y₀.₇Ga₀.₃O₁.₅ and GaN(0001), with two interfaces", "formula": "Ga133Y31H18N120O75", "method": "Quenched from the melt with the learned potential PET-MAD, and partly relaxed in r²SCAN with the channel's inner planes held. The barriers use this stack's line-up, HSE06 edges for the channel, and dielectric-dependent PBE0 edges for the vibrating glass. The channel is two mirrored halves, whose backs are capped with hydrogen and face each other across a gap.", "check_against_measurements": {"summary": "Barriers for holes were compared with 18 photoemission values from three groups, mostly of simple oxides on GaN. A change of insulator within one group's values was 0.63 eV off, against 1.03 eV for predicting no change, but among the metal oxides alone it was hardly better than predicting no change. Barriers for electrons failed the same check (1.6 eV off, no better than no change), and oxynitrides, the interface's own dipole and the other properties are unchecked.", "properties": {"barrier for holes": {"bar": "missed, with an error in a change of 0.63 eV, where 0.5 was allowed and predicting no change gives 1.03", "least_change_taken_as_resolved": "0.65 eV"}}, "failed": {"barrier for electrons": "an error in a change of 1.63 eV, against a bar of 0.50 and 1.60 for predicting no change"}}, "known_limit": "Against 12 measured cases on GaN and SiC, ten of this method's conduction edges were within about 0.8 eV, as often high as low. MgO's was about 3 eV too low, and that of an oxide of Al and Ti 1.5 eV too high. So a change in the barrier for electrons between insulators was no better than predicting none.", "caveats": ["By our own rule, a cell is partly crystallised if its cations' strongest Bragg peak is over half a perfect crystal's. Glassy ones have 0.15 to 0.4 of it, and some lie between.", "The hybrid's gaps of these glasses can miss those of real films by about 2 eV either way. Silica's is 9.9 eV against a measured 8.9 (Afanas'ev and Stesmans, 2000), and MgO's barriers on GaN are 2.3 eV for holes and 0.1 for electrons, against a measured 1.2 and 2.8 (Supardan and colleagues, 2019)."], "quench_ps": 13.8, "partly_crystallised": false, "strongest_bragg_peak_of_the_cations": 0.313, "barriers_ev": {"electrons": 0.981, "holes": 1.396}, "r2scan_gap_at_one_k_point_ev": 2.146, "largest_force_left_ev_angstrom": 0.066, "structure_from_learned_potential": {"lattice_angstrom": [[9.567, 5.524, 0.0], [-9.567, 5.524, 0.0], [0.0, 0.0, 47.248]], "sites_fractional": [["Ga", 0.9969, 0.5026, 0.5935], ["Ga", 0.1697, 0.835, 0.5955], ["Ga", 0.0044, 0.0018, 0.5936], ["Ga", 0.1649, 0.3342, 0.5926], ["Ga", 0.3354, 0.6661, 0.5956], ["Ga", 0.3361, 0.1659, 0.5929], ["Ga", 0.4941, 0.4941, 0.5923], ["Ga", 0.6647, 0.8284, 0.5959], ["Ga", 0.5044, 0.9986, 0.598], ["Ga", 0.6663, 0.3369, 0.594], ["Ga", 0.8389, 0.675, 0.5936], ["Ga", 0.8351, 0.1686, 0.5859], ["N", 0.1682, 0.6674, 0.5815], ["N", 0.3392, 0.9986, 0.5815], ["N", 0.1687, 0.1684, 0.5797], ["N", 0.3303, 0.5004, 0.5796], ["N", 0.5024, 0.8339, 0.5813], ["N", 0.5008, 0.332, 0.5789], ["N", 0.6657, 0.6647, 0.5809], ["N", 0.8329, 0.9984, 0.5811], ["N", 0.6661, 0.1675, 0.5813], ["N", 0.8312, 0.5034, 0.5799], ["N", 0.0062, 0.8377, 0.5796], ["N", 0.9992, 0.3369, 0.5786], ["Ga", 0.1677, 0.6675, 0.5397], ["Ga", 0.3341, 0.9991, 0.5398], ["Ga", 0.1673, 0.1668, 0.5388], ["Ga", 0.3331, 0.5009, 0.5387], ["Ga", 0.5001, 0.8335, 0.54], ["Ga", 0.4999, 0.3332, 0.5384], ["Ga", 0.6667, 0.6664, 0.5393], ["Ga", 0.833, 0.9972, 0.5385], ["Ga", 0.6636, 0.1663, 0.5387], ["Ga", 0.8328, 0.5006, 0.5389], ["Ga", 0.0015, 0.8336, 0.5388], ["Ga", 0.0018, 0.3358, 0.5375], ["N", 0.0, 0.5, 0.5253], ["N", 0.1667, 0.8333, 0.5253], ["N", 0.0, 0.0, 0.5253], ["N", 0.1667, 0.3333, 0.5253], ["N", 0.3333, 0.6667, 0.5253], ["N", 0.3333, 0.1667, 0.5253], ["N", 0.5, 0.5, 0.5253], ["N", 0.6667, 0.8333, 0.5253], ["N", 0.5, 0.0, 0.5253], ["N", 0.6667, 0.3333, 0.5253], ["N", 0.8333, 0.6667, 0.5253], ["N", 0.8333, 0.1667, 0.5253], ["Ga", 0.0, 0.5, 0.4839], ["Ga", 0.1667, 0.8333, 0.4839], ["Ga", 0.0, 0.0, 0.4839], ["Ga", 0.1667, 0.3333, 0.4839], ["Ga", 0.3333, 0.6667, 0.4839], ["Ga", 0.3333, 0.1667, 0.4839], ["Ga", 0.5, 0.5, 0.4839], ["Ga", 0.6667, 0.8333, 0.4839], ["Ga", 0.5, 0.0, 0.4839], ["Ga", 0.6667, 0.3333, 0.4839], ["Ga", 0.8333, 0.6667, 0.4839], ["Ga", 0.8333, 0.1667, 0.4839], ["N", 0.1667, 0.6667, 0.4704], ["N", 0.3333, 1.0, 0.4704], ["N", 0.1667, 0.1667, 0.4704], ["N", 0.3333, 0.5, 0.4704], ["N", 0.5, 0.8333, 0.4704], ["N", 0.5, 0.3333, 0.4704], ["N", 0.6667, 0.6667, 0.4704], ["N", 0.8333, 1.0, 0.4704], ["N", 0.6667, 0.1667, 0.4704], ["N", 0.8333, 0.5, 0.4704], ["N", 0.0, 0.8333, 0.4704], ["N", 1.0, 0.3333, 0.4704], ["Ga", 0.1667, 0.6667, 0.4289], ["Ga", 0.3333, 1.0, 0.4289], ["Ga", 0.1667, 0.1667, 0.4289], ["Ga", 0.3333, 0.5, 0.4289], ["Ga", 0.5, 0.8333, 0.4289], ["Ga", 0.5, 0.3333, 0.4289], ["Ga", 0.6667, 0.6667, 0.4289], ["Ga", 0.8333, 1.0, 0.4289], ["Ga", 0.6667, 0.1667, 0.4289], ["Ga", 0.8333, 0.5, 0.4289], ["Ga", 0.0, 0.8333, 0.4289], ["Ga", 1.0, 0.3333, 0.4289], ["N", 0.0, 0.5, 0.4154], ["N", 0.1667, 0.8333, 0.4154], ["N", 0.0, 0.0, 0.4154], ["N", 0.1667, 0.3333, 0.4154], ["N", 0.3333, 0.6667, 0.4154], ["N", 0.3333, 0.1667, 0.4154], ["N", 0.5, 0.5, 0.4154], ["N", 0.6667, 0.8333, 0.4154], ["N", 0.5, 0.0, 0.4154], ["N", 0.6667, 0.3333, 0.4154], ["N", 0.8333, 0.6667, 0.4154], ["N", 0.8333, 0.1667, 0.4154], ["Ga", 0.0, 0.5, 0.374], ["Ga", 0.1667, 0.8333, 0.374], ["Ga", 0.0, 0.0, 0.374], ["Ga", 0.1667, 0.3333, 0.374], ["Ga", 0.3333, 0.6667, 0.374], ["Ga", 0.3333, 0.1667, 0.374], ["Ga", 0.5, 0.5, 0.374], ["Ga", 0.6667, 0.8333, 0.374], ["Ga", 0.5, 0.0, 0.374], ["Ga", 0.6667, 0.3333, 0.374], ["Ga", 0.8333, 0.6667, 0.374], ["Ga", 0.8333, 0.1667, 0.374], ["N", 0.1667, 0.6667, 0.3604], ["N", 0.3333, 1.0, 0.3604], ["N", 0.1667, 0.1667, 0.3604], ["N", 0.3333, 0.5, 0.3604], ["N", 0.5, 0.8333, 0.3604], ["N", 0.5, 0.3333, 0.3604], ["N", 0.6667, 0.6667, 0.3604], ["N", 0.8333, 1.0, 0.3604], ["N", 0.6667, 0.1667, 0.3604], ["N", 0.8333, 0.5, 0.3604], ["N", 0.0, 0.8333, 0.3604], ["N", 1.0, 0.3333, 0.3604], ["H", 0.3333, 1.0, 0.3388], ["H", 0.1667, 0.1667, 0.3388], ["H", 0.3333, 0.5, 0.3388], ["H", 0.5, 0.8333, 0.3388], ["H", 0.6667, 0.6667, 0.3388], ["H", 0.6667, 0.1667, 0.3388], ["H", 0.8333, 0.5, 0.3388], ["H", 0.0, 0.8333, 0.3388], ["H", 1.0, 0.3333, 0.3388], ["Ga", 0.0008, 0.4991, 0.001], ["Ga", 0.1622, 0.8318, 0.9985], ["Ga", 0.9984, 0.0002, 0.0039], ["Ga", 0.1719, 0.3393, 0.0013], ["Ga", 0.3349, 0.6696, 0.9997], ["Ga", 0.3295, 0.1645, 0.9963], ["Ga", 0.5019, 0.5024, 0.9974], ["Ga", 0.6673, 0.8323, 0.9993], ["Ga", 0.4994, 0.9992, 0.9987], ["Ga", 0.6582, 0.3276, 0.998], ["Ga", 0.8302, 0.6655, 0.0036], ["Ga", 0.8318, 0.1668, 0.0006], ["N", 0.1666, 0.6682, 0.0132], ["N", 0.3305, 0.999, 0.0115], ["N", 0.1699, 0.1703, 0.0139], ["N", 0.3375, 0.5044, 0.0132], ["N", 0.5012, 0.8348, 0.0134], ["N", 0.4948, 0.3319, 0.0119], ["N", 0.663, 0.6656, 0.0142], ["N", 0.8289, 0.9996, 0.0143], ["N", 0.6646, 0.1654, 0.0132], ["N", 0.8293, 0.4938, 0.0133], ["N", 0.9998, 0.8329, 0.015], ["N", 0.0013, 0.3336, 0.014], ["Ga", 0.1672, 0.6675, 0.0547], ["Ga", 0.3331, 0.0004, 0.0537], ["Ga", 0.1688, 0.168, 0.055], ["Ga", 0.3349, 0.5011, 0.0546], ["Ga", 0.5005, 0.8339, 0.0545], ["Ga", 0.499, 0.3331, 0.0537], ["Ga", 0.665, 0.6664, 0.0551], ["Ga", 0.8317, 0.9996, 0.0553], ["Ga", 0.6661, 0.1665, 0.0545], ["Ga", 0.8322, 0.4978, 0.0548], ["Ga", 0.0009, 0.8332, 0.0557], ["Ga", 0.0003, 0.3332, 0.0552], ["N", 0.0, 0.5, 0.0685], ["N", 0.1667, 0.8333, 0.0685], ["N", 0.0, 0.0, 0.0685], ["N", 0.1667, 0.3333, 0.0685], ["N", 0.3333, 0.6667, 0.0685], ["N", 0.3333, 0.1667, 0.0685], ["N", 0.5, 0.5, 0.0685], ["N", 0.6667, 0.8333, 0.0685], ["N", 0.5, 0.0, 0.0685], ["N", 0.6667, 0.3333, 0.0685], ["N", 0.8333, 0.6667, 0.0685], ["N", 0.8333, 0.1667, 0.0685], ["Ga", 0.0, 0.5, 0.1099], ["Ga", 0.1667, 0.8333, 0.1099], ["Ga", 0.0, 0.0, 0.1099], ["Ga", 0.1667, 0.3333, 0.1099], ["Ga", 0.3333, 0.6667, 0.1099], ["Ga", 0.3333, 0.1667, 0.1099], ["Ga", 0.5, 0.5, 0.1099], ["Ga", 0.6667, 0.8333, 0.1099], ["Ga", 0.5, 0.0, 0.1099], ["Ga", 0.6667, 0.3333, 0.1099], ["Ga", 0.8333, 0.6667, 0.1099], ["Ga", 0.8333, 0.1667, 0.1099], ["N", 0.1667, 0.6667, 0.1235], ["N", 0.3333, 1.0, 0.1235], ["N", 0.1667, 0.1667, 0.1235], ["N", 0.3333, 0.5, 0.1235], ["N", 0.5, 0.8333, 0.1235], ["N", 0.5, 0.3333, 0.1235], ["N", 0.6667, 0.6667, 0.1235], ["N", 0.8333, 1.0, 0.1235], ["N", 0.6667, 0.1667, 0.1235], ["N", 0.8333, 0.5, 0.1235], ["N", 0.0, 0.8333, 0.1235], ["N", 1.0, 0.3333, 0.1235], ["Ga", 0.1667, 0.6667, 0.1649], ["Ga", 0.3333, 1.0, 0.1649], ["Ga", 0.1667, 0.1667, 0.1649], ["Ga", 0.3333, 0.5, 0.1649], ["Ga", 0.5, 0.8333, 0.1649], ["Ga", 0.5, 0.3333, 0.1649], ["Ga", 0.6667, 0.6667, 0.1649], ["Ga", 0.8333, 1.0, 0.1649], ["Ga", 0.6667, 0.1667, 0.1649], ["Ga", 0.8333, 0.5, 0.1649], ["Ga", 0.0, 0.8333, 0.1649], ["Ga", 1.0, 0.3333, 0.1649], ["N", 0.0, 0.5, 0.1785], ["N", 0.1667, 0.8333, 0.1785], ["N", 0.0, 0.0, 0.1785], ["N", 0.1667, 0.3333, 0.1785], ["N", 0.3333, 0.6667, 0.1785], ["N", 0.3333, 0.1667, 0.1785], ["N", 0.5, 0.5, 0.1785], ["N", 0.6667, 0.8333, 0.1785], ["N", 0.5, 0.0, 0.1785], ["N", 0.6667, 0.3333, 0.1785], ["N", 0.8333, 0.6667, 0.1785], ["N", 0.8333, 0.1667, 0.1785], ["Ga", 0.0, 0.5, 0.2199], ["Ga", 0.1667, 0.8333, 0.2199], ["Ga", 0.0, 0.0, 0.2199], ["Ga", 0.1667, 0.3333, 0.2199], ["Ga", 0.3333, 0.6667, 0.2199], ["Ga", 0.3333, 0.1667, 0.2199], ["Ga", 0.5, 0.5, 0.2199], ["Ga", 0.6667, 0.8333, 0.2199], ["Ga", 0.5, 0.0, 0.2199], ["Ga", 0.6667, 0.3333, 0.2199], ["Ga", 0.8333, 0.6667, 0.2199], ["Ga", 0.8333, 0.1667, 0.2199], ["N", 0.1667, 0.6667, 0.2334], ["N", 0.3333, 1.0, 0.2334], ["N", 0.1667, 0.1667, 0.2334], ["N", 0.3333, 0.5, 0.2334], ["N", 0.5, 0.8333, 0.2334], ["N", 0.5, 0.3333, 0.2334], ["N", 0.6667, 0.6667, 0.2334], ["N", 0.8333, 1.0, 0.2334], ["N", 0.6667, 0.1667, 0.2334], ["N", 0.8333, 0.5, 0.2334], ["N", 0.0, 0.8333, 0.2334], ["N", 1.0, 0.3333, 0.2334], ["H", 0.3333, 1.0, 0.255], ["H", 0.1667, 0.1667, 0.255], ["H", 0.3333, 0.5, 0.255], ["H", 0.5, 0.8333, 0.255], ["H", 0.6667, 0.6667, 0.255], ["H", 0.6667, 0.1667, 0.255], ["H", 0.8333, 0.5, 0.255], ["H", 0.0, 0.8333, 0.255], ["H", 1.0, 0.3333, 0.255], ["O", 0.1764, 0.8443, 0.6353], ["Y", 0.5078, 0.6347, 0.6594], ["O", 0.2158, 0.4432, 0.8077], ["O", 0.992, 0.3867, 0.9029], ["O", 0.8517, 0.5784, 0.7918], ["O", 0.5543, 0.9619, 0.815], ["O", 0.4535, 0.5707, 0.7069], ["O", 0.5305, 0.5412, 0.7922], ["O", 0.1026, 0.0553, 0.7378], ["O", 0.2641, 0.7785, 0.7999], ["O", 0.3891, 0.2652, 0.6836], ["O", 0.655, 0.816, 0.96], ["O", 0.0444, 0.7801, 0.8619], ["Y", 0.3529, 0.3439, 0.9318], ["Y", 0.8114, 0.3871, 0.8116], ["Y", 0.8414, 0.7894, 0.8681], ["O", 0.4854, 0.0143, 0.7497], ["O", 0.5289, 0.9911, 0.6368], ["Y", 0.4717, 0.3254, 0.8078], ["O", 0.1413, 0.3129, 0.6916], ["O", 0.3141, 0.1516, 0.9564], ["Y", 0.0991, 0.9728, 0.9314], ["O", 0.7744, 0.9543, 0.8621], ["O", 0.8887, 0.8343, 0.82], ["Y", 0.1835, 0.1913, 0.6559], ["Y", 0.2736, 0.8148, 0.7531], ["Y", 0.3385, 0.8248, 0.6623], ["Y", 0.2486, 0.4246, 0.8565], ["O", 0.9644, 0.4846, 0.6313], ["O", 0.826, 0.6618, 0.9651], ["O", 0.6534, 0.3446, 0.633], ["Ga", 0.9692, 0.6502, 0.9482], ["Ga", 0.5567, 0.4137, 0.8708], ["O", 0.4046, 0.25, 0.7465], ["Ga", 0.0753, 0.6516, 0.7025], ["O", 0.0959, 0.9978, 0.683], ["O", 0.7048, 0.8775, 0.7707], ["Y", 0.9377, 0.8407, 0.7193], ["O", 0.0973, 0.1398, 0.7955], ["Ga", 0.1619, 0.0408, 0.7761], ["O", 0.9688, 0.721, 0.685], ["Y", 0.394, 0.645, 0.7998], ["O", 0.1742, 0.3483, 0.9611], ["Ga", 0.2206, 0.8525, 0.8806], ["O", 0.1092, 0.3323, 0.7499], ["O", 0.0158, 0.0046, 0.6322], ["Y", 0.9126, 0.0532, 0.824], ["Y", 0.5987, 0.7837, 0.7278], ["O", 0.1221, 0.8156, 0.9591], ["Y", 0.2412, 0.5134, 0.7239], ["O", 0.1778, 0.6833, 0.8978], ["Y", 0.041, 0.7308, 0.8133], ["Y", 0.0478, 0.4031, 0.6621], ["O", 0.3215, 0.0749, 0.8004], ["Y", 0.6795, 0.061, 0.7761], ["O", 0.4117, 0.6547, 0.845], ["O", 0.3969, 0.3582, 0.848], ["O", 0.8865, 0.2171, 0.7989], ["O", 0.4985, 0.9838, 0.9596], ["Ga", 0.4967, 0.3358, 0.6497], ["O", 0.8941, 0.8352, 0.9118], ["O", 0.6485, 0.3798, 0.8402], ["O", 0.4545, 0.4615, 0.6304], ["Y", 0.9799, 0.1588, 0.7199], ["Ga", 0.507, 0.8319, 0.9456], ["O", 0.0078, 0.5113, 0.961], ["Ga", 0.0292, 0.8606, 0.6516], ["O", 0.3515, 0.6684, 0.6344], ["O", 0.9986, 0.0197, 0.9659], ["O", 0.1203, 0.3127, 0.6301], ["O", 0.8136, 0.9319, 0.7052], ["O", 0.1969, 0.6075, 0.6833], ["Y", 0.5293, 0.857, 0.864], ["O", 0.9952, 0.5307, 0.8346], ["O", 0.5273, 0.8325, 0.6854], ["Y", 0.8202, 0.5265, 0.6575], ["O", 0.6334, 0.291, 0.9598], ["Y", 0.7032, 0.9871, 0.663], ["O", 0.914, 0.4606, 0.6933], ["O", 0.6975, 0.1685, 0.9057], ["O", 0.4964, 0.313, 0.904], ["O", 0.3438, 0.6806, 0.9607], ["Y", 0.8956, 0.1578, 0.8901], ["Ga", 0.0809, 0.3009, 0.7874], ["Y", 0.6956, 0.6686, 0.932], ["O", 0.2968, 0.4592, 0.9024], ["O", 0.8071, 0.1831, 0.738], ["Ga", 0.0145, 0.1802, 0.9514], ["O", 0.5086, 0.5062, 0.9581], ["Ga", 0.7947, 0.2859, 0.7091], ["O", 0.724, 0.6683, 0.7356], ["Y", 0.7442, 0.6961, 0.7841], ["O", 0.3456, 0.177, 0.6314], ["O", 0.0598, 0.1517, 0.9156], ["Y", 0.2831, 0.0843, 0.7112], ["Y", 0.197, 0.5417, 0.9284], ["O", 0.2747, 0.9922, 0.906], ["O", 0.1118, 0.6132, 0.7377], ["O", 0.6375, 0.294, 0.7175], ["Y", 0.5528, 0.4472, 0.7164], ["O", 0.6254, 0.5097, 0.6736], ["O", 0.3644, 0.9205, 0.8551], ["Y", 0.8151, 0.3372, 0.9354], ["O", 0.0844, 0.8511, 0.7686], ["O", 0.8607, 0.5529, 0.9174], ["Ga", 0.3823, 0.9546, 0.8165], ["O", 0.3917, 0.6965, 0.7523], ["Y", 0.4865, 0.1249, 0.9264], ["Ga", 0.5405, 0.2011, 0.7505], ["O", 0.8469, 0.201, 0.6799], ["O", 0.5082, 0.8193, 0.9078], ["O", 0.6621, 0.6, 0.8823], ["O", 0.2502, 0.8695, 0.7057], ["O", 0.0288, 0.2214, 0.8534], ["O", 0.8609, 0.191, 0.9612], ["Y", 0.9761, 0.552, 0.8793], ["O", 0.6256, 0.2566, 0.7848], ["O", 0.6712, 0.8177, 0.6348], ["O", 0.8747, 0.7082, 0.6319]]}, "structure_after_r2scan": {"lattice_angstrom": [[9.567, 5.524, 0.0], [-9.567, 5.524, 0.0], [0.0, 0.0, 47.248]], "sites_fractional": [["Ga", 0.9956, 0.5011, 0.5938], ["Ga", 0.1685, 0.834, 0.5951], ["Ga", 0.003, 0.0013, 0.5931], ["Ga", 0.1635, 0.3335, 0.593], ["Ga", 0.3342, 0.665, 0.5959], ["Ga", 0.3345, 0.1652, 0.5931], ["Ga", 0.493, 0.4929, 0.5927], ["Ga", 0.6633, 0.8278, 0.5963], ["Ga", 0.5016, 0.9967, 0.5984], ["Ga", 0.6644, 0.3354, 0.5943], ["Ga", 0.8372, 0.6739, 0.5935], ["Ga", 0.8342, 0.1682, 0.5863], ["N", 0.1669, 0.6661, 0.5815], ["N", 0.3377, 0.9982, 0.5815], ["N", 0.1679, 0.1685, 0.5797], ["N", 0.3296, 0.4994, 0.5799], ["N", 0.501, 0.8331, 0.5814], ["N", 0.4994, 0.3312, 0.5791], ["N", 0.6642, 0.664, 0.5811], ["N", 0.8312, 0.9975, 0.5811], ["N", 0.6645, 0.1663, 0.5817], ["N", 0.8299, 0.5022, 0.5802], ["N", 0.0047, 0.8364, 0.5795], ["N", 0.9985, 0.3363, 0.5788], ["Ga", 0.1676, 0.6672, 0.5398], ["Ga", 0.3341, 0.9992, 0.5399], ["Ga", 0.1674, 0.1672, 0.5388], ["Ga", 0.333, 0.5008, 0.539], ["Ga", 0.4999, 0.8334, 0.5401], ["Ga", 0.4998, 0.3332, 0.5385], ["Ga", 0.6664, 0.6663, 0.5395], ["Ga", 0.8327, 0.9972, 0.5385], ["Ga", 0.6632, 0.1661, 0.5389], ["Ga", 0.8327, 0.5005, 0.5391], ["Ga", 0.0013, 0.8334, 0.5388], ["Ga", 0.0018, 0.3358, 0.5377], ["N", 0.0, 0.5, 0.5253], ["N", 0.1667, 0.8333, 0.5253], ["N", 0.0, 0.0, 0.5253], ["N", 0.1667, 0.3333, 0.5253], ["N", 0.3333, 0.6667, 0.5253], ["N", 0.3333, 0.1667, 0.5253], ["N", 0.5, 0.5, 0.5253], ["N", 0.6667, 0.8333, 0.5253], ["N", 0.5, 0.0, 0.5253], ["N", 0.6667, 0.3333, 0.5253], ["N", 0.8333, 0.6667, 0.5253], ["N", 0.8333, 0.1667, 0.5253], ["Ga", 0.0, 0.5, 0.4839], ["Ga", 0.1667, 0.8333, 0.4839], ["Ga", 0.0, 0.0, 0.4839], ["Ga", 0.1667, 0.3333, 0.4839], ["Ga", 0.3333, 0.6667, 0.4839], ["Ga", 0.3333, 0.1667, 0.4839], ["Ga", 0.5, 0.5, 0.4839], ["Ga", 0.6667, 0.8333, 0.4839], ["Ga", 0.5, 0.0, 0.4839], ["Ga", 0.6667, 0.3333, 0.4839], ["Ga", 0.8333, 0.6667, 0.4839], ["Ga", 0.8333, 0.1667, 0.4839], ["N", 0.1667, 0.6667, 0.4704], ["N", 0.3333, 1.0, 0.4704], ["N", 0.1667, 0.1667, 0.4704], ["N", 0.3333, 0.5, 0.4704], ["N", 0.5, 0.8333, 0.4704], ["N", 0.5, 0.3333, 0.4704], ["N", 0.6667, 0.6667, 0.4704], ["N", 0.8333, 1.0, 0.4704], ["N", 0.6667, 0.1667, 0.4704], ["N", 0.8333, 0.5, 0.4704], ["N", 0.0, 0.8333, 0.4704], ["N", 1.0, 0.3333, 0.4704], ["Ga", 0.1667, 0.6667, 0.4289], ["Ga", 0.3333, 1.0, 0.4289], ["Ga", 0.1667, 0.1667, 0.4289], ["Ga", 0.3333, 0.5, 0.4289], ["Ga", 0.5, 0.8333, 0.4289], ["Ga", 0.5, 0.3333, 0.4289], ["Ga", 0.6667, 0.6667, 0.4289], ["Ga", 0.8333, 1.0, 0.4289], ["Ga", 0.6667, 0.1667, 0.4289], ["Ga", 0.8333, 0.5, 0.4289], ["Ga", 0.0, 0.8333, 0.4289], ["Ga", 1.0, 0.3333, 0.4289], ["N", 0.0, 0.5, 0.4154], ["N", 0.1667, 0.8333, 0.4154], ["N", 0.0, 0.0, 0.4154], ["N", 0.1667, 0.3333, 0.4154], ["N", 0.3333, 0.6667, 0.4154], ["N", 0.3333, 0.1667, 0.4154], ["N", 0.5, 0.5, 0.4154], ["N", 0.6667, 0.8333, 0.4154], ["N", 0.5, 0.0, 0.4154], ["N", 0.6667, 0.3333, 0.4154], ["N", 0.8333, 0.6667, 0.4154], ["N", 0.8333, 0.1667, 0.4154], ["Ga", 0.0, 0.5, 0.374], ["Ga", 0.1667, 0.8333, 0.374], ["Ga", 0.0, 0.0, 0.374], ["Ga", 0.1667, 0.3333, 0.374], ["Ga", 0.3333, 0.6667, 0.374], ["Ga", 0.3333, 0.1667, 0.374], ["Ga", 0.5, 0.5, 0.374], ["Ga", 0.6667, 0.8333, 0.374], ["Ga", 0.5, 0.0, 0.374], ["Ga", 0.6667, 0.3333, 0.374], ["Ga", 0.8333, 0.6667, 0.374], ["Ga", 0.8333, 0.1667, 0.374], ["N", 0.1667, 0.6667, 0.3604], ["N", 0.3333, 1.0, 0.3604], ["N", 0.1667, 0.1667, 0.3604], ["N", 0.3333, 0.5, 0.3604], ["N", 0.5, 0.8333, 0.3604], ["N", 0.5, 0.3333, 0.3604], ["N", 0.6667, 0.6667, 0.3604], ["N", 0.8333, 1.0, 0.3604], ["N", 0.6667, 0.1667, 0.3604], ["N", 0.8333, 0.5, 0.3604], ["N", 0.0, 0.8333, 0.3604], ["N", 1.0, 0.3333, 0.3604], ["H", 0.3333, 1.0, 0.3388], ["H", 0.1667, 0.1667, 0.3388], ["H", 0.3333, 0.5, 0.3388], ["H", 0.5, 0.8333, 0.3388], ["H", 0.6667, 0.6667, 0.3388], ["H", 0.6667, 0.1667, 0.3388], ["H", 0.8333, 0.5, 0.3388], ["H", 0.0, 0.8333, 0.3388], ["H", 1.0, 0.3333, 0.3388], ["Ga", 0.0015, 0.4996, 0.0006], ["Ga", 0.1619, 0.8304, 0.9983], ["Ga", 0.0001, 0.9999, 0.004], ["Ga", 0.1737, 0.3395, 0.0016], ["Ga", 0.3364, 0.6699, 1.0], ["Ga", 0.3314, 0.1647, 0.9967], ["Ga", 0.5042, 0.5039, 0.9976], ["Ga", 0.6698, 0.8343, 0.0013], ["Ga", 0.5005, 0.9985, 0.9986], ["Ga", 0.6612, 0.328, 0.9977], ["Ga", 0.83, 0.665, 0.002], ["Ga", 0.8345, 0.1677, 0.0003], ["N", 0.1678, 0.6681, 0.0131], ["N", 0.3314, 0.9982, 0.0114], ["N", 0.1717, 0.1705, 0.014], ["N", 0.3393, 0.5051, 0.0134], ["N", 0.5016, 0.8351, 0.0138], ["N", 0.4975, 0.3326, 0.0117], ["N", 0.6653, 0.6659, 0.0144], ["N", 0.8328, 0.0022, 0.0148], ["N", 0.6662, 0.1647, 0.013], ["N", 0.8308, 0.4949, 0.013], ["N", 0.9994, 0.8313, 0.0146], ["N", 0.0031, 0.3349, 0.0139], ["Ga", 0.1671, 0.6674, 0.0546], ["Ga", 0.333, 0.0001, 0.0537], ["Ga", 0.169, 0.1681, 0.0551], ["Ga", 0.3351, 0.5013, 0.0547], ["Ga", 0.5001, 0.834, 0.0548], ["Ga", 0.4994, 0.3332, 0.0536], ["Ga", 0.6657, 0.666, 0.0552], ["Ga", 0.8325, 0.0004, 0.0556], ["Ga", 0.6663, 0.1664, 0.0543], ["Ga", 0.8323, 0.4983, 0.0545], ["Ga", 0.0003, 0.8325, 0.0555], ["Ga", 0.0003, 0.3335, 0.0551], ["N", 0.0, 0.5, 0.0685], ["N", 0.1667, 0.8333, 0.0685], ["N", 0.0, 0.0, 0.0685], ["N", 0.1667, 0.3333, 0.0685], ["N", 0.3333, 0.6667, 0.0685], ["N", 0.3333, 0.1667, 0.0685], ["N", 0.5, 0.5, 0.0685], ["N", 0.6667, 0.8333, 0.0685], ["N", 0.5, 0.0, 0.0685], ["N", 0.6667, 0.3333, 0.0685], ["N", 0.8333, 0.6667, 0.0685], ["N", 0.8333, 0.1667, 0.0685], ["Ga", 0.0, 0.5, 0.1099], ["Ga", 0.1667, 0.8333, 0.1099], ["Ga", 0.0, 0.0, 0.1099], ["Ga", 0.1667, 0.3333, 0.1099], ["Ga", 0.3333, 0.6667, 0.1099], ["Ga", 0.3333, 0.1667, 0.1099], ["Ga", 0.5, 0.5, 0.1099], ["Ga", 0.6667, 0.8333, 0.1099], ["Ga", 0.5, 0.0, 0.1099], ["Ga", 0.6667, 0.3333, 0.1099], ["Ga", 0.8333, 0.6667, 0.1099], ["Ga", 0.8333, 0.1667, 0.1099], ["N", 0.1667, 0.6667, 0.1235], ["N", 0.3333, 1.0, 0.1235], ["N", 0.1667, 0.1667, 0.1235], ["N", 0.3333, 0.5, 0.1235], ["N", 0.5, 0.8333, 0.1235], ["N", 0.5, 0.3333, 0.1235], ["N", 0.6667, 0.6667, 0.1235], ["N", 0.8333, 1.0, 0.1235], ["N", 0.6667, 0.1667, 0.1235], ["N", 0.8333, 0.5, 0.1235], ["N", 0.0, 0.8333, 0.1235], ["N", 1.0, 0.3333, 0.1235], ["Ga", 0.1667, 0.6667, 0.1649], ["Ga", 0.3333, 1.0, 0.1649], ["Ga", 0.1667, 0.1667, 0.1649], ["Ga", 0.3333, 0.5, 0.1649], ["Ga", 0.5, 0.8333, 0.1649], ["Ga", 0.5, 0.3333, 0.1649], ["Ga", 0.6667, 0.6667, 0.1649], ["Ga", 0.8333, 1.0, 0.1649], ["Ga", 0.6667, 0.1667, 0.1649], ["Ga", 0.8333, 0.5, 0.1649], ["Ga", 0.0, 0.8333, 0.1649], ["Ga", 1.0, 0.3333, 0.1649], ["N", 0.0, 0.5, 0.1785], ["N", 0.1667, 0.8333, 0.1785], ["N", 0.0, 0.0, 0.1785], ["N", 0.1667, 0.3333, 0.1785], ["N", 0.3333, 0.6667, 0.1785], ["N", 0.3333, 0.1667, 0.1785], ["N", 0.5, 0.5, 0.1785], ["N", 0.6667, 0.8333, 0.1785], ["N", 0.5, 0.0, 0.1785], ["N", 0.6667, 0.3333, 0.1785], ["N", 0.8333, 0.6667, 0.1785], ["N", 0.8333, 0.1667, 0.1785], ["Ga", 0.0, 0.5, 0.2199], ["Ga", 0.1667, 0.8333, 0.2199], ["Ga", 0.0, 0.0, 0.2199], ["Ga", 0.1667, 0.3333, 0.2199], ["Ga", 0.3333, 0.6667, 0.2199], ["Ga", 0.3333, 0.1667, 0.2199], ["Ga", 0.5, 0.5, 0.2199], ["Ga", 0.6667, 0.8333, 0.2199], ["Ga", 0.5, 0.0, 0.2199], ["Ga", 0.6667, 0.3333, 0.2199], ["Ga", 0.8333, 0.6667, 0.2199], ["Ga", 0.8333, 0.1667, 0.2199], ["N", 0.1667, 0.6667, 0.2334], ["N", 0.3333, 1.0, 0.2334], ["N", 0.1667, 0.1667, 0.2334], ["N", 0.3333, 0.5, 0.2334], ["N", 0.5, 0.8333, 0.2334], ["N", 0.5, 0.3333, 0.2334], ["N", 0.6667, 0.6667, 0.2334], ["N", 0.8333, 1.0, 0.2334], ["N", 0.6667, 0.1667, 0.2334], ["N", 0.8333, 0.5, 0.2334], ["N", 0.0, 0.8333, 0.2334], ["N", 1.0, 0.3333, 0.2334], ["H", 0.3333, 1.0, 0.255], ["H", 0.1667, 0.1667, 0.255], ["H", 0.3333, 0.5, 0.255], ["H", 0.5, 0.8333, 0.255], ["H", 0.6667, 0.6667, 0.255], ["H", 0.6667, 0.1667, 0.255], ["H", 0.8333, 0.5, 0.255], ["H", 0.0, 0.8333, 0.255], ["H", 1.0, 0.3333, 0.255], ["O", 0.1728, 0.8387, 0.6348], ["Y", 0.503, 0.6324, 0.6598], ["O", 0.2231, 0.4367, 0.8095], ["O", 0.0001, 0.3794, 0.9026], ["O", 0.8663, 0.5821, 0.7904], ["O", 0.5732, 0.954, 0.8174], ["O", 0.4497, 0.5636, 0.7068], ["O", 0.5366, 0.5297, 0.7929], ["O", 0.0784, 0.0361, 0.7361], ["O", 0.2812, 0.7745, 0.8018], ["O", 0.3842, 0.2606, 0.6846], ["O", 0.665, 0.8277, 0.9626], ["O", 0.0647, 0.7803, 0.8621], ["Y", 0.3651, 0.3453, 0.9324], ["Y", 0.824, 0.3913, 0.8103], ["Y", 0.8568, 0.7814, 0.8688], ["O", 0.5013, 0.9957, 0.7523], ["O", 0.5199, 0.9856, 0.6372], ["Y", 0.4821, 0.3166, 0.8114], ["O", 0.1306, 0.3028, 0.6918], ["O", 0.3194, 0.152, 0.9568], ["Y", 0.1083, 0.9739, 0.9316], ["O", 0.791, 0.9465, 0.8626], ["O", 0.8984, 0.8254, 0.8203], ["Y", 0.1777, 0.1872, 0.6559], ["Y", 0.2815, 0.8107, 0.7542], ["Y", 0.33, 0.8175, 0.663], ["Y", 0.258, 0.4169, 0.858], ["O", 0.9598, 0.4784, 0.6315], ["O", 0.8186, 0.6551, 0.9633], ["O", 0.649, 0.3423, 0.6332], ["Ga", 0.9649, 0.6487, 0.9468], ["Ga", 0.5732, 0.4186, 0.8723], ["O", 0.3647, 0.1802, 0.753], ["Ga", 0.0656, 0.6405, 0.7038], ["O", 0.0877, 0.9875, 0.6815], ["O", 0.7116, 0.8701, 0.7701], ["Y", 0.9239, 0.8378, 0.7165], ["O", 0.1233, 0.1412, 0.7963], ["Ga", 0.2057, 0.0567, 0.7774], ["O", 0.9685, 0.7147, 0.6848], ["Y", 0.3984, 0.6365, 0.801], ["O", 0.1806, 0.3479, 0.9615], ["Ga", 0.2375, 0.8503, 0.8817], ["O", 0.1179, 0.3264, 0.7505], ["O", 0.0137, 0.0021, 0.6315], ["Y", 0.9344, 0.0482, 0.8248], ["Y", 0.5913, 0.7784, 0.7287], ["O", 0.1187, 0.8118, 0.9592], ["Y", 0.2386, 0.5072, 0.724], ["O", 0.1992, 0.6807, 0.8981], ["Y", 0.0555, 0.7363, 0.813], ["Y", 0.0357, 0.3923, 0.663], ["O", 0.3436, 0.0721, 0.8078], ["Y", 0.6929, 0.054, 0.7787], ["O", 0.4213, 0.6449, 0.8461], ["O", 0.4089, 0.3537, 0.8508], ["O", 0.9017, 0.2086, 0.7998], ["O", 0.4991, 0.9797, 0.9592], ["Ga", 0.4917, 0.3309, 0.6503], ["O", 0.9035, 0.8335, 0.9123], ["O", 0.6671, 0.3866, 0.8412], ["O", 0.4545, 0.4601, 0.6309], ["Y", 0.9739, 0.1542, 0.7213], ["Ga", 0.5139, 0.8303, 0.9463], ["O", 0.0072, 0.5113, 0.9607], ["Ga", 0.0261, 0.8561, 0.6505], ["O", 0.348, 0.6641, 0.6346], ["O", 0.0042, 0.0187, 0.9661], ["O", 0.1167, 0.3111, 0.6305], ["O", 0.7996, 0.9284, 0.7038], ["O", 0.1855, 0.5979, 0.6834], ["Y", 0.5469, 0.8407, 0.866], ["O", 0.0051, 0.5312, 0.8334], ["O", 0.5165, 0.8241, 0.686], ["Y", 0.8188, 0.5232, 0.6573], ["O", 0.6422, 0.2899, 0.9596], ["Y", 0.6933, 0.9822, 0.6641], ["O", 0.9004, 0.4538, 0.695], ["O", 0.702, 0.1576, 0.9062], ["O", 0.5137, 0.3169, 0.9053], ["O", 0.3482, 0.6806, 0.9608], ["Y", 0.9019, 0.1487, 0.8904], ["Ga", 0.0954, 0.2948, 0.7881], ["Y", 0.6889, 0.6882, 0.9312], ["O", 0.3033, 0.455, 0.9035], ["O", 0.8074, 0.1858, 0.7397], ["Ga", 0.0212, 0.1793, 0.9517], ["O", 0.5117, 0.5128, 0.9584], ["Ga", 0.7815, 0.2785, 0.7107], ["O", 0.7188, 0.6615, 0.735], ["Y", 0.7475, 0.689, 0.7843], ["O", 0.3411, 0.1754, 0.6316], ["O", 0.0676, 0.15, 0.9162], ["Y", 0.2658, 0.0706, 0.711], ["Y", 0.1993, 0.5328, 0.9298], ["O", 0.2843, 0.9897, 0.9067], ["O", 0.1136, 0.61, 0.7385], ["O", 0.6176, 0.2779, 0.7205], ["Y", 0.5575, 0.449, 0.7159], ["O", 0.6255, 0.5069, 0.6742], ["O", 0.3896, 0.9122, 0.8587], ["Y", 0.8215, 0.3367, 0.9339], ["O", 0.1248, 0.8682, 0.771], ["O", 0.8789, 0.5517, 0.9144], ["Ga", 0.4015, 0.9468, 0.8198], ["O", 0.3893, 0.681, 0.7532], ["Y", 0.4957, 0.1254, 0.9263], ["Ga", 0.5322, 0.1748, 0.7533], ["O", 0.8328, 0.1969, 0.6805], ["O", 0.5505, 0.7942, 0.9107], ["O", 0.6664, 0.6053, 0.8829], ["O", 0.256, 0.8698, 0.7064], ["O", 0.0426, 0.2131, 0.8546], ["O", 0.8686, 0.1936, 0.9611], ["Y", 0.9995, 0.5506, 0.8783], ["O", 0.6303, 0.2523, 0.7857], ["O", 0.6665, 0.8164, 0.6352], ["O", 0.8696, 0.7044, 0.632]]}, "definitions": "The barrier for holes is the channel's valence edge less the insulator's, and that for electrons is the insulator's conduction edge less the channel's. By our own rule, the glass's valence edge passes over one filled level for every 20 anions, which in oxides usually puts it 0.2 to 0.7 eV under the highest, and with nitrogen can put it further. Its conduction edge passes over up to as many empty levels that are spread over fewer than ten atoms.", "run_times": ["r²SCAN and HSE06 on the channel's crystal (4 atoms): 11 s on 16 vCPUs (Intel Xeon).", "melt, quench and vibrations of the glass with PET-MAD, 6 runs (100 atoms): 1,458 to 2,044 s each on 4 vCPUs (AMD EPYC).", "r²SCAN relaxation of the glass in the DFT code, 6 runs (100 atoms): 153 to 437 s each on 16 vCPUs (AMD EPYC, Intel Xeon).", "levels of the glass in the DFT code, once with HSE06 and twice with dielectric-dependent PBE0, 6 runs (100 atoms): 248 to 917 s each on 16 vCPUs (AMD EPYC, Intel Xeon).", "melt and quench of the insulator on the channel with PET-MAD, 10 runs (287 atoms): 673 to 2,195 s each on 16 vCPUs (AMD EPYC, Intel Xeon).", "r²SCAN relaxation of the stack in the DFT code, 10 runs (377 atoms): 387 to 1,108 s each on 16 vCPUs (Intel Xeon)."]}